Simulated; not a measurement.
{"formula": "Ti5Ni2Ge", "space_group": "I4/mcm", "property": "optical response and colour of a metal", "method": {"name": "r²SCAN", "program": "dft", "known_error": "In our tests on 21 metals, its reflectance near 633 nm missed the measured one by 4 percentage points in the median, but by 19 to 28 in copper, TiN and AuAl₂, and in an earlier test by 38 in VN."}, "notes": ["The spectrum is that of independent particles, without local fields or spin–orbit coupling. The free electrons' damping isn't calculated, but taken as 0.1 eV. The transitions between bands are smeared by 0.1 eV, and their lifetimes, which would smooth peaks and dips, are left out.", "A reflectance is a flat surface's at normal incidence, and the colour is that of its mirror reflection in daylight. They and ε are means over polarisations. The film is free-standing and has that mean ε, and the sunlight is AM1.5G. The sphere is far smaller than the wavelength, and a value for a range is a mean over photon energy. The dip is the lowest clear local minimum from 390 to 750 nm, and its place is only rough.", "The lowest plasmon is taken as the first energy at which ε₁ rises through zero with an ε₂ under 2, or under 5 if that zero is sharp. The strongest peak of energy loss can lie far higher. Over 8 eV ε₁ often grazes zero, so the plasmon can be many eV wide, and another zero could have counted. Its energy hasn't been tested against measurement."], "values": {"unscreened_plasma_energy_of_free_electrons_eV": 2.17, "least_unscreened_plasma_energy_over_polarisations_eV": 1.82, "polarisation_of_plasmon_and_onset": "across c", "lowest_plasmon_eV": 16.84, "interband_onset_eV": null, "reflectance_percent": {"450 nm": 54, "550 nm": 49, "633 nm": 50, "650 nm": 50}, "permittivity_at_633_nm": {"ε1": 2.3, "ε2": 19}, "dip_in_reflectance": {"wavelength_nm": 520, "reflectance_percent": 49}, "interband_ε2": {"0.5 eV": 77, "0.75 eV": 55, "1 eV": 54, "1.25 eV": 34, "1.5 eV": 22, "2 eV": 19, "3 eV": 18, "5 eV": 9.3}, "colour_CIELAB": {"L*": 76, "a*": 3, "b*": -3, "C*": 4}, "sunlight_absorbed_by_an_opaque_piece_percent": 42, "daylight_through_a_10_nm_film_percent": 24, "width_of_hyperbolic_range_eV": 0.0, "absorption_of_a_small_sphere_in_water_um2_per_um3": {"400 to 700 nm": 13, "700 to 1350 nm": 5.4}, "mean_interband_ε2_from_800_to_2500_nm": 46}, "structure": {"cell": {"a": 6.174, "c": 12.665}, "sites": [["Ti", "4c", 0, 0, 0], ["Ti", "16l", 0.157, 0.657, 0.1534], ["Ni", "8h", 0.3658, 0.8658, 0], ["Ge", "4a", 0, 0, 0.25]], "relaxed_in": "r²SCAN", "starting_structure": "a calculated one from the Alexandria database"}, "ground_state": {"method": "r²SCAN", "program": "dft", "energy_above_hull_meV_per_atom": 69, "magnetic_order": "none"}, "notes_on_the_results": {"notes": ["The free electrons' plasma energy is 2.17 eV (2.3 across c and 1.8 along c). The plasmon is given for light polarised across c, where the crystal conducts best. That polarisation's ε₁ first rises through zero at 0.65 eV, but with an ε₂ of 62 that is too damped to count as a plasmon. The lowest zero that is sharp, or has little loss, is the plasmon at 16.84 eV.", "For light polarised across c, the ε₂ of the transitions between bands is already over 1 at 0.3 eV, the lowest energy that is looked at, so no onset is given. A clear window, in which it stays under 1 just above the plasmon, is looked for only where the plasmon lies under 5 eV.", "At 633 nm, depending on the polarisation, it reflects 53% across c and 46% along c, a contrast of 6 points by the unrounded values.", "The absorption of a small sphere of it in water has no strong, clear peak between 0.5 and 5 eV, but rises to 57 μm² per μm³ by 5 eV. The sphere's plasmon needs ε₁ near −3.5 and a small ε₂.", "From 2.70 eV to 3.25 eV, ε₁ is negative for one polarisation and positive for another, and that is the widest of several such stretches. But to count as hyperbolic it has to be larger in size than ε₂ in both, and no such range is 0.05 eV wide. Within that stretch it comes nearest at 3.04 eV, where ε is −3.8 + 18i across c and 3.7 + 17i along c."]}, "run_times": {"this_property": ["r²SCAN single point with independent-particle optics (16 atoms, 245 k-points, 255 bands, k·p interpolation between the k-points): 3.3 min on 4 vCPUs (Intel Xeon)."]}}